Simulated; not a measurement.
{"formula": "WMoTe2Se2", "space_group": "P-6m2", "property": "point defect", "of": {"defect": "Re on Mo's site"}, "method": {"name": "DD-RSH-CAM supercell at one k-point, with the atoms held where r²SCAN+rVV10 left them after a search in PBEsol, and corrected for its size", "program": "VASP 6.6.1, with our DFT code for the band gap and the permittivities, and pydefect 0.10.1 for the correction", "known_error": "Seventeen donors' levels were 0.19 eV from measured ones on average, but the six deeper than 0.1 eV were 0.4 off and the worst 1.7."}, "notes": ["Charges from +3 to +1 were calculated, in a supercell of 54 atoms whose images lie 10.2 Å apart. There, at one mean-value k-point, away from Γ, VASP relaxed ten defect structures with PBEsol, and then, with r²SCAN+rVV10, the best at each charge that the defect held. A relaxation stops, often at its first step in the second functional, once it is predicted to gain under 4 meV more in the first or 8 meV in the second, and that gain is counted. One that runs out of steps may have up to 50 meV left. The size correction (after Kumagai and Oba) uses a static permittivity of 7.5 to 18.2 by axis.", "Each charge's spin was chosen at a k-point that splits degenerate levels, and in PBEsol unless another came close there, so a higher one may be the true one. Only the nearest neighbours are listed, so longer bonds may be left out.", "A shallow level's depth isn't the hybrid's own, since the model takes its mass and permittivity from the study in r²SCAN.", "Spin–orbit coupling is left out, though it is strong in the 5d shell of Re, so any level or spin that involves that shell is less sure.", "The remaining notes are on the crystal's structure and ground state.", "Without spin–orbit coupling, a narrow gap in r²SCAN+rVV10 of a compound of Sb, Te, Hg or Tl can be too wide as well as too narrow.", "With spin–orbit coupling a gap in r²SCAN+rVV10 is usually too narrow, so it needn't be nearer the real one than the gap without."], "caution": "Some of these results are doubtful; see the notes after them.", "structure": {"cell": {"a": 3.412, "c": 13.708}, "sites": [["W", "1a", 0, 0, 0], ["Mo", "1d", "1/3", "2/3", 0.5], ["Te", "2g", 0, 0, 0.3655], ["Se", "2h", "1/3", "2/3", 0.1187]], "relaxed_in": "r²SCAN+rVV10", "starting_structure": "a calculated one from the Alexandria database"}, "values": {"host_band_gap_eV": 1.04, "stable_charges": [1, 0], "further_charges_may_be_stable": true, "transition_levels": [{"charges": "+1/0", "above_valence_band_eV": 1.01, "below_conduction_band_eV": 0.03, "kind": "shallow donor"}]}, "ground_state": {"method": "r²SCAN+rVV10", "program": "our DFT code", "energy_above_hull_meV_per_atom": 35, "magnetic_order": "none"}, "notes_on_the_results": {"notes": ["VASP then ran DD-RSH-CAM on one of the defect's structures and on the perfect cell, with the atoms held. Those are the states that were stable in r²SCAN or might become so, with any other spin that lay lowest in PBEsol but that neither of the two could hold, and the hybrid hasn't tested any other charge. The valence-band top is the perfect cell's highest level, moved by r²SCAN's step from its k-point to the true top, and the gap of 1.0 eV is DD-RSH-CAM's by our DFT code. These values leave out spin–orbit coupling, which narrows the ground state's gap by 0.13 eV. DD-RSH-CAM's share of exact exchange falls from 100% at short range to 7% at long range, which is the inverse of the crystal's electronic permittivity, and is half way between at 0.4 Å. Where a band edge is made of d levels whose shell isn't full, DD-RSH-CAM's gap can be far too wide: by 1 to 3 eV in the monoxides from MnO to NiO (Liu et al., 2020, J. Phys.: Condens. Matter 32, 015502). In our tests it is 0.7 eV too wide in TiO₂, whose shell is empty, and in LiCoO₂, whose cobalt has no moment, it is 6.5 eV where HSE06 gives 4.2.", "As the Fermi level rises through the gap, the defect's charge goes from +1 to 0. (+1/0) is shallow: no supercell had that charge, and a hydrogen-like model with a calculated band mass of 0.46 free-electron masses binds it by roughly 0.034 eV. No negative state was found to be stable in the gap.", "Counting from the valence-band top, the study from r²SCAN+rVV10's energies, in HSE06's gap of 1.1 eV, has (+1/0) shallow, about 0.034 eV from the conduction-band bottom by a hydrogen-like model.", "At a charge of +1, it has 6 Te at 2.68 Å, where Mo had 6 Te at 2.70 Å.", "Where Re has a partly filled d or f shell, its levels are less sure, since its structures and spins come from semilocal functionals, and a hybrid too can misplace such a shell. No run was made at a charge of 0, so a deeper state there isn't ruled out. No run was made at a negative charge, since the search stops where PBEsol shows no level of the defect's own for more electrons, so such a state isn't ruled out."]}, "run_times": {"this_property": ["Our DFT code, r²SCAN DFPT permittivity and Born charges with their ground state (6 atoms, 363 k-points, further k-points of its own for the field's response): 20 s on 16 vCPUs (AMD EPYC).", "Our DFT code, RPA@r²SCAN dielectric matrix at one q-point with its ground state (6 atoms, 9 k-points, 1,240 empty bands, 150 eV screening cutoff): 28 s on 16 vCPUs (AMD EPYC).", "Our DFT code, DD-RSH-CAM single point, 2 runs (6 atoms, 128 k-points): 30 to 31 s each on 16 vCPUs (AMD EPYC).", "Our DFT code, DD-RSH-CAM's screened stand-in single point with band energies (6 atoms, 128 k-points, bands at 3 k-points): 47 s on 16 vCPUs (AMD EPYC).", "Our DFT code, r²SCAN single point, 2 runs (6 atoms): 8 s (98 k-points) and 11 s (363 k-points) on 4 vCPUs (AMD EPYC).", "Our DFT code, r²SCAN single point with band energies, 2 runs (6 atoms, 243 k-points): 10 s (bands at 18 k-points) and 21 s (bands at 98 k-points) on 4 vCPUs (AMD EPYC).", "Our DFT code, HSE06 single point with band energies (6 atoms, 128 k-points, bands at 3 k-points): 1.7 min on 16 vCPUs (Intel Xeon).", "Our DFT code, HSE06 single point (6 atoms, 128 k-points): 29 s on 16 vCPUs (AMD EPYC).", "Our DFT code, r²SCAN single point with band energies (6 atoms, 243 k-points, bands at 4 k-points): 10 s on 4 vCPUs (Intel Xeon).", "Our DFT code, r²SCAN DFPT Γ-point phonons, permittivity and Born charges with their ground state (6 atoms, 363 k-points, further k-points of its own for the field's response): 38 s on 16 vCPUs (AMD EPYC).", "pydefect, finite-size charge corrections, 12 runs: 2 to 4 s each on 4 vCPUs (AMD EPYC), summing to 33 s.", "Its runs, timed or not, include those on the perfect crystal, and the semilocal search for the defect's structures."]}}